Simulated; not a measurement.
{"formula": "V2CrFe", "space_group": "Fm-3m", "property": "orbital make-up of the electronic states", "method": {"name": "r²SCAN, with Löwdin's projections of the states", "program": "our DFT code", "known_error": "In our tests on 61 crystals, our DFT code and VASP agreed within 0.05 eV on a centre and 1 point on a share nine times in ten, but another choice of orbitals often changes a share by 10 to 60% of itself, and typically moves a centre by 0.1 eV, or by 0.3 for an early metal's d and 0.7 for a metal's p."}, "notes": ["Our DFT code projects the states on free atoms' orbitals, made orthogonal by Löwdin's method, and our own script averages over energy, so counts and shares are approximate.", "A shell's centre is the mean energy of the middle 80% of its filled states, over all its element's atoms, and its marks are the means around their 10% and 90% points. Its count includes its share of the bonds, so a formally empty shell has one too.", "Energies are from the Fermi level, and states are counted down to −12 eV, or −17 for V 3d and Cr 3d. A shell may have gaps between its marks, so its centre is a mean and needn't be a level. Weight in a distant band can pull a mark far out, and the centre too.", "Densities of states are of both spins, and are converged to about 5%, except beside narrow peaks and in dips. Those at the Fermi level are averaged over about 0.1 eV, so beside a steep edge they take in its tail.", "The rest of the states lies in shells that aren't named, such as most elements' outer s, or in no orbital, as between the atoms. Most metals' empty p shells aren't projected on, so their neighbours' counts and shares take in part of that weight.", "The remaining notes are on the crystal's structure and ground state.", "r²SCAN puts the magnetic metals Cr, Fe and Co too low in energy beside many of their compounds, so one that has been made can seem unstable, most of all where that element is among its competing phases.", "r²SCAN can give a metal moments that are too large, or that the real one lacks, and can choose the wrong order."], "values": {"filled_shells": {"V 3d": {"electrons_per_atom": 3.9, "centre_eV": -2.06, "lower_mark_eV": -3.8, "upper_mark_eV": -0.6}, "Cr 3d": {"electrons_per_atom": 5.3, "centre_eV": -1.94, "lower_mark_eV": -3.8, "upper_mark_eV": -0.9}, "Fe 3d": {"electrons_per_atom": 6.7, "centre_eV": -2.94, "lower_mark_eV": -4.1, "upper_mark_eV": -1.2}}, "states_at_the_fermi_level_per_eV_per_atom": 0.51, "mean_states_per_eV_per_atom_in_ranges_from_the_fermi_level": {"−1.5 to 0 eV": 1.0, "−0.3 to 0 eV": 0.46, "0 to 0.3 eV": 0.67, "0 to 1.5 eV": 1.05}, "shares_at_the_fermi_level_percent": {"V 3d": 56, "Fe 3d": 15, "Cr 3d": 15, "the rest": 14}, "states_at_the_fermi_level_per_eV_per_atom_of_its_element": {"V 3d": 0.57, "Cr 3d": 0.3, "Fe 3d": 0.32}}, "structure": {"cell": {"a": 5.881}, "sites": [["V", "8c", 0.25, 0.25, 0.25], ["Cr", "4a", 0, 0, 0], ["Fe", "4b", 0.5, 0.5, 0.5]], "relaxed_in": "r²SCAN", "starting_structure": "a calculated one from the Open Quantum Materials Database"}, "ground_state": {"method": "r²SCAN", "program": "our DFT code", "energy_above_hull_meV_per_atom": 8, "magnetic_order": "ferrimagnetic"}, "notes_on_the_results": {"notes": ["Within 1.5 eV of the Fermi level the density of states, per eV and atom and averaged over about 0.1 eV, is highest (2.56) at the upper end of that range. Within 1.5 eV of the Fermi level it is lowest (0.45) at −0.10 eV."]}, "run_times": {"this_property": ["Our DFT code, r²SCAN single point with density of states (4 atoms, 11×11×11 k-mesh, 19×19×19 k-mesh for the density of states, spin-polarised): 29 s on 4 vCPUs (AMD EPYC)."]}}